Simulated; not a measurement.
{"formula": "Pd5CuAu4", "space_group": "P4/mmm", "property": "orbital make-up of the electronic states", "method": {"name": "r²SCAN, with Löwdin's projections of the states", "program": "our DFT code", "known_error": "In our tests on 61 crystals, our DFT code and VASP agreed within 0.05 eV on a centre and 1 point on a share nine times in ten, but another choice of orbitals often changes a share by 10 to 60% of itself, and typically moves a centre by 0.1 eV, or by 0.3 for an early metal's d and 0.7 for a metal's p."}, "notes": ["Our DFT code projects the states on free atoms' orbitals, made orthogonal by Löwdin's method, and our own script averages over energy, so counts and shares are approximate.", "A shell's centre is the mean energy of the middle 80% of its filled states, over all its element's atoms, and its marks are the means around their 10% and 90% points. Its count includes its share of the bonds, so a formally empty shell has one too.", "Energies are from the Fermi level, and states are counted down to −12 eV. A shell may have gaps between its marks, so its centre is a mean and needn't be a level. Weight in a distant band can pull a mark far out, and the centre too.", "Densities of states are of both spins, and are converged to about 5%, except beside narrow peaks and in dips. Those at the Fermi level are averaged over about 0.1 eV, so beside a steep edge they take in its tail.", "The rest of the states lies in shells that aren't named, such as most elements' outer s, or in no orbital, as between the atoms. Most metals' empty p shells aren't projected on, so their neighbours' counts and shares take in part of that weight.", "These states are calculated without spin–orbit coupling, which would split Au 5d."], "structure": {"cell": {"a": 2.837, "c": 19.349}, "sites": [["Pd", "1a", 0, 0, 0], ["Pd", "2g", 0, 0, 0.2074], ["Pd", "2g", 0, 0, 0.4154], ["Cu", "1d", 0.5, 0.5, 0.5], ["Au", "2h", 0.5, 0.5, 0.1037], ["Au", "2h", 0.5, 0.5, 0.311]], "relaxed_in": "r²SCAN", "starting_structure": "a calculated one from the Alexandria database"}, "values": {"filled_shells": {"Pd 4d": {"electrons_per_atom": 9.4, "centre_eV": -2.12, "lower_mark_eV": -4.7, "upper_mark_eV": -0.5}, "Cu 3d": {"electrons_per_atom": 9.7, "centre_eV": -2.05, "lower_mark_eV": -3.6, "upper_mark_eV": -0.7}, "Au 5d": {"electrons_per_atom": 9.7, "centre_eV": -4.0, "lower_mark_eV": -5.7, "upper_mark_eV": -1.4}}, "states_at_the_fermi_level_per_eV_per_atom": 0.49, "mean_states_per_eV_per_atom_in_ranges_from_the_fermi_level": {"−1.5 to 0 eV": 1.87, "−0.3 to 0 eV": 1.0, "0 to 0.3 eV": 0.41, "0 to 1.5 eV": 0.28}, "shares_at_the_fermi_level_percent": {"Pd 4d": 63, "Au 5d": 11, "Cu 3d": 6, "the rest": 21}, "states_at_the_fermi_level_per_eV_per_atom_of_its_element": {"Pd 4d": 0.61, "Cu 3d": 0.3, "Au 5d": 0.13}}, "ground_state": {"method": "r²SCAN", "program": "our DFT code", "energy_above_hull_meV_per_atom": 14, "magnetic_order": "none"}, "notes_on_the_results": {"notes": ["Within 1.5 eV of the Fermi level the density of states, per eV and atom and averaged over about 0.1 eV, is highest (2.48) at −1.15 eV. Within 1.5 eV of the Fermi level it is lowest (0.22) at the upper end of that range."]}, "run_times": {"this_property": ["Our DFT code, r²SCAN single point with density of states (10 atoms, 432 k-points, 2,116-point k-mesh for the density of states): 23 s on 16 vCPUs (AMD EPYC)."]}}